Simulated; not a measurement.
{"formula": "Nb2RhCu", "space_group": "P4/mmm", "property": "electric field gradients and quadrupole couplings", "method": {"name": "r²SCAN", "program": "dft", "known_error": "In our tests on 74 crystals, 83 quadrupole couplings of various elements lay typically 10% from the measured ones, and within 25% four times in five, though small ones can be far off."}, "notes": ["The gradients are for atoms at rest. Vzz is the tensor's principal value of largest size. A coupling is the size of eQVzz/h, for the isotope's tabulated quadrupole moment Q (Stone, IAEA, INDC(NDS)-0833, 2021)."], "caution": "Some of these results are doubtful; see the notes after them.", "structure": {"cell": {"a": 3.909, "c": 3.966}, "sites": [["Nb", "2e", 0, 0.5, 0.5], ["Rh", "1a", 0, 0, 0], ["Cu", "1c", 0.5, 0.5, 0]], "relaxed_in": "r²SCAN", "starting_structure": "a calculated one from the Alexandria database"}, "values": {"sites": {"Nb": {"Vzz_1e21_V_per_m2": -1.58, "asymmetry": 0.75, "isotope": "93Nb", "quadrupole_coupling_size_MHz": 12.2, "highest_NQR_line_MHz": 1.94}, "Rh": {"Vzz_1e21_V_per_m2": -2.62, "asymmetry": 0.0}, "Cu": {"Vzz_1e21_V_per_m2": -0.9, "asymmetry": 0.0, "Vzz_axis": "along c", "isotope": "63Cu", "quadrupole_coupling_size_MHz": 4.79, "highest_NQR_line_MHz": 2.39}}}, "ground_state": {"method": "r²SCAN", "program": "dft", "energy_above_hull_meV_per_atom": 66, "magnetic_order": "none"}, "notes_on_the_results": {"notes": ["By Löwdin's projections, Cu's d orbitals hold 9.62 electrons, and dxy + dx²−y² − (dxz + dyz)/2 − dz² is +0.02, with z along the axis of Vzz. These counts move charge from anions to cations, so they compare only between sites with like neighbours, and to about 0.03 electron. A positive imbalance makes Vzz more positive, but uneven p orbitals, which aren't counted, often outweigh it.", "At Nb and Rh, a coarser mesh of k-points may change the gradient by up to a quarter, or by 0.04 × 10²¹ V/m² where it is small."]}, "run_times": {"this_property": ["r²SCAN single point with electric field gradients (4 atoms, 16,000 k-points): 15 s on 16 vCPUs (AMD EPYC).", "r²SCAN single point with electric field gradients (4 atoms, 6,300 k-points): 30 s on 4 vCPUs (Intel Xeon).", "r²SCAN single point (4 atoms, 3,528 k-points): 38 s on 4 vCPUs (Intel Xeon).", "Together these used 8.5 vCPU-minutes."]}}